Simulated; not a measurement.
{"formula": "V12PtGa3", "space_group": "Pmmm", "property": "magnetic moments under pressure", "method": {"name": "r²SCAN, from cells of slightly less and more volume with the shape and atoms relaxed, at 0 K", "program": "dft", "known_error": "In our tests of r²SCAN on three strongly magnetic metals, the net moment's fall with pressure was within 12% of the measured one in two of them, but three times too small in YFe₂, and in 29 crystals whose d ln m/d ln V was 1 or more, another meta-GGA found no magnetic order in half, and typically differed by a factor of two in the rest."}, "notes": ["The values leave out spin–orbit coupling.", "The remaining notes are on the crystal's structure and ground state.", "r²SCAN can give a metal moments that are too large, or that the real one lacks, and can choose the wrong order."], "values": {"log_moment_slope_with_log_volume": 5.95, "hydrostatic_bulk_modulus_GPa": 163}, "structure": {"cell": {"a": 4.775, "b": 4.776, "c": 9.585}, "sites": [["V", "2i", 0.2512, 0, 0], ["V", "2j", 0.2494, 0, 0.5], ["V", "2r", 0, 0.5, 0.1203], ["V", "2r", 0, 0.5, 0.371], ["V", "4v", 0.5, 0.2501, 0.2503], ["Pt", "1f", 0.5, 0.5, 0], ["Ga", "1h", 0.5, 0.5, 0.5], ["Ga", "2q", 0, 0, 0.2496]], "relaxed_in": "r²SCAN", "starting_structure": "a calculated one from the Alexandria database"}, "ground_state": {"method": "r²SCAN", "program": "dft", "energy_above_hull_meV_per_atom": 16, "magnetic_order": "antiferromagnetic"}, "notes_on_the_results": {"notes": ["With 2% less and more volume (steps of 0.02 in ln V), and the shape and atoms relaxed, in the same magnetic order, the pressure changes by +3.42 and −3.11 GPa, which is a bulk modulus of 163 GPa. Each 1% of volume changes a by 0.35%, b by 0.32% and c by 0.33%.", "The integral of the spin density's size, which is 0.62 μB per atom, changes by −11.93% when squeezed and by +11.87% when stretched, so d ln m/d ln V is 5.95."]}, "run_times": {"this_property": ["r²SCAN relaxation in a fixed cell, 6 runs (32 atoms, 224 k-points, spin-polarised): from 6.8 min (3 steps) to 21 min (6 steps) on 16 vCPUs (Intel Xeon), summing to 68 min."]}}